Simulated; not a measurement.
{"material": "amorphous SiO₂/largely crystalline HfO₂ with an oxide layer of 75% Zr and 25% La", "family": "dipole layers between amorphous silica and largely crystalline hafnia", "design": {"dopant": "La", "codopant": "Zr", "share": 75}, "added_cations_1e14_per_cm2": {"La": 1.81, "Zr": 5.44}, "method": "Learned potentials made this structure. NEP89 quenched the two films, and PET-MAD relaxed them, and then, with every mass set to 25 u, melted the middle of the stack at 5000 K, held it at 3200 K for 4.5 ps, cooled it to 1400 K in 9 ps and then to 100 K, and relaxed it. r²SCAN at 500 eV (PAW, Γ point, dipole correction) then relaxed it for up to 12 steps, towards 0.12 eV/Å. Atoms tagged 0 stayed where the potentials put them, and those tagged 2 moved as one body. The undoped stacks' and crystalline oxides' values were calculated beforehand in the DFT code, with the same PAW files. A threshold shift is the vacuum step of a blank, which is the same stack with a layer of HfO₂, less this stack's.", "check_against_measurements": "This method missed its check: for six elements, differences between mean shifts were 0.32 V off, where 0.25 was allowed and predicting no change gives 0.44. That supports a large change's direction, and not its size. The other quantities are unchecked. No measured shift was compared for Zr.", "limits": "There is no silicon channel, gate metal or fixed charge, and the layer was put at the interface by hand. The potentials have no explicit long-range electrostatics. PET-MAD's energies favour large dipoles more than r²SCAN's do, so it probably exaggerates differences between layers. The slab's free faces can set its gap. The melt's height is fixed by an assumed volume for each oxide, which the added thickness mostly repeats.", "note": "This is one small glass. Its step scatters from glass to glass by 0.6 to 1.2 V, depending on the layer, so only the mean of many is a prediction. A state's shares are as the DFT code divides it among the atoms, and another division would give other shares.", "zero_of_the_shifts": "The blank only adds HfO₂ to HfO₂, which should shift nothing, yet its vacuum step lies 0.26 ± 0.05 V from that of the stack with no layer, for an unknown cause. So the zero of these shifts is unsure by about that much, and those from the blank were mostly more negative than the measured ones. This layer's mean shift is negative from the blank and positive from the stack with no layer, so the calculation doesn't show which way it moves a threshold.", "threshold_shift_of_all_cells_V": {"mean": -0.254, "standard_error": 0.067, "cells": 128, "mean_from_the_stack_with_no_layer": 0.01}, "r2SCAN": {"vacuum_step_hafnia_less_silica_eV": -2.271, "slab_gap_eV": 3.968, "highest_filled_state_shares": {"Si": 0.03, "O": 0.94, "Hf": 0.0, "La": 0.02, "Zr": 0.0}, "lowest_empty_state_shares": {"Si": 0.0, "O": 0.39, "Hf": 0.61, "La": 0.0, "Zr": 0.0}, "threshold_shift_V": 0.476, "largest_force_left_eV_per_angstrom": 0.112, "dopants": {"La": {"effective_coordination_number": 4.19, "oxygen_bond_angstrom": 2.324, "share_of_its_oxygens_on_Si": 0.8, "share_of_its_oxygens_on_Hf": 0.1}, "Zr": {"effective_coordination_number": 4.89, "oxygen_bond_angstrom": 2.06, "share_of_its_oxygens_on_Si": 0.24, "share_of_its_oxygens_on_Hf": 0.52}}, "Si_O_Si_bridges": 42, "oxygens_on_one_Si": 12, "O_O_bonds": 0}, "structure_from_the_learned_potentials": {"cell_angstrom": [10.5, 10.5, 29.0], "elements": "Si O O Si O O Si O O O O O O O O O O O Si Si O Si O O O O Si Si O O Si O O Si Si O Si O Si Si O O O O Si Si O O O O O O O Si Si O O O Si Si Si O O Si O O O Si O O O Si O O O O Hf O O O O Hf O O O O Hf O O O O O O Hf O Hf O O Hf O O O O Hf Hf Hf Hf Hf O Hf Hf Hf Hf O Hf Hf Hf O Hf O O O O Hf O Hf O O O O O O O O O O Hf O O Hf O Hf O O O La O La O O O O O O Zr Zr Zr Zr Zr O Zr O O O O O O", "tags": "00100110100011011001000010011011101100100111100001101101110010010111010111121121111211222212122221221222112121112122112211122111221212221122211211111111111111111111111", "positions_angstrom": [[9.808, 4.388, 6.019], [6.827, 3.411, 7.813], [5.662, 5.913, 12.477], [0.954, 9.727, 6.466], [6.502, 7.398, 5.47], [4.923, 6.816, 9.856], [2.932, 4.454, 9.178], [2.878, 5.903, 8.375], [1.107, 0.549, 17.94], [0.759, 0.532, 5.48], [5.803, 4.938, 6.022], [9.678, 7.114, 7.474], [6.53, 3.68, 13.191], [1.009, 10.414, 9.863], [9.866, 4.404, 7.633], [2.994, 8.449, 9.226], [5.694, 9.34, 13.454], [4.779, 7.23, 7.307], [6.358, 0.833, 6.454], [10.367, 1.019, 10.408], [8.28, 4.0, 5.624], [10.03, 7.358, 5.911], [0.396, 3.266, 5.526], [7.738, 0.859, 7.353], [6.233, 4.207, 10.444], [0.888, 8.255, 5.785], [6.811, 3.658, 6.216], [9.288, 6.255, 10.9], [2.878, 9.91, 11.534], [4.859, 0.7, 7.17], [0.035, 3.941, 9.058], [0.176, 9.004, 16.709], [2.792, 4.356, 10.812], [3.263, 0.778, 7.605], [5.833, 3.291, 9.142], [2.541, 2.023, 12.198], [3.914, 7.117, 8.65], [10.159, 9.804, 7.488], [5.955, 0.606, 10.848], [6.037, 6.415, 6.665], [4.265, 3.652, 8.631], [6.836, 1.21, 14.295], [6.098, 1.804, 9.763], [3.585, 4.272, 13.297], [6.638, 4.735, 11.928], [0.844, 1.93, 6.331], [7.196, 6.24, 7.824], [6.655, 10.052, 5.473], [10.175, 5.834, 5.344], [1.037, 3.885, 12.995], [10.126, 5.195, 10.029], [2.39, 1.992, 6.894], [10.072, 7.258, 11.83], [3.387, 0.677, 12.472], [7.415, 8.677, 5.867], [8.068, 5.509, 11.707], [1.582, 3.793, 8.637], [3.305, 0.677, 9.212], [9.21, 0.554, 8.0], [8.287, 7.394, 8.242], [2.49, 3.673, 12.29], [6.299, 2.237, 5.609], [8.869, 8.301, 5.223], [2.571, 9.881, 9.911], [10.222, 1.77, 7.531], [4.883, 1.068, 11.993], [5.598, 9.732, 10.136], [7.314, 2.788, 14.373], [7.6, 8.695, 7.51], [10.339, 2.619, 10.011], [2.43, 9.941, 7.134], [6.997, 10.343, 13.456], [6.378, 5.474, 20.199], [5.967, 8.989, 16.31], [5.225, 5.894, 17.868], [6.337, 9.17, 23.766], [6.043, 4.136, 17.44], [9.618, 7.941, 19.795], [2.839, 9.172, 23.768], [1.396, 8.688, 14.577], [1.986, 2.2, 15.696], [9.83, 9.373, 18.463], [4.203, 3.223, 18.289], [4.584, 6.767, 21.763], [2.822, 5.935, 20.017], [8.024, 5.096, 18.016], [4.582, 2.769, 23.34], [9.835, 6.731, 23.724], [1.086, 9.492, 21.954], [2.835, 3.918, 23.777], [6.56, 6.319, 15.174], [6.333, 1.476, 23.71], [7.021, 3.304, 15.872], [2.836, 0.107, 22.234], [1.078, 1.521, 21.754], [6.338, 0.107, 22.237], [4.581, 1.516, 21.754], [2.077, 5.476, 15.901], [9.837, 0.111, 22.24], [9.837, 9.174, 23.772], [9.574, 2.726, 19.156], [4.586, 9.49, 21.948], [8.086, 1.52, 21.758], [4.587, 8.023, 23.344], [0.933, 1.803, 19.516], [8.063, 1.476, 19.641], [1.083, 2.769, 23.344], [9.945, 4.399, 17.972], [6.33, 3.918, 23.767], [0.965, 6.781, 19.676], [8.03, 6.601, 19.49], [0.204, 2.809, 14.446], [8.088, 8.023, 23.345], [8.109, 8.021, 17.672], [6.334, 5.358, 22.243], [2.834, 5.358, 22.25], [4.76, 6.641, 19.598], [9.916, 0.342, 20.067], [1.086, 8.025, 23.349], [9.834, 1.478, 23.715], [9.866, 5.429, 20.073], [1.431, 3.474, 18.505], [3.902, 7.247, 14.528], [9.836, 5.361, 22.251], [8.089, 6.769, 21.762], [2.939, 9.836, 18.493], [2.841, 0.829, 19.974], [6.332, 0.341, 20.131], [8.086, 4.243, 21.957], [8.09, 9.492, 21.952], [1.453, 8.641, 19.125], [2.836, 6.73, 23.721], [10.325, 3.769, 16.184], [2.832, 1.476, 23.705], [1.085, 4.244, 21.962], [6.339, 6.727, 23.715], [6.285, 9.38, 18.311], [4.55, 4.166, 15.941], [4.581, 4.24, 21.952], [8.084, 2.772, 23.344], [9.833, 3.92, 23.777], [4.81, 1.791, 19.544], [0.386, 6.255, 17.793], [1.082, 6.772, 21.767], [4.77, 0.406, 18.152], [10.305, 9.255, 12.92], [8.084, 0.041, 18.221], [6.217, 7.901, 11.207], [7.256, 0.177, 11.861], [8.838, 2.926, 13.94], [6.611, 2.713, 18.985], [4.295, 8.469, 18.868], [8.113, 9.294, 14.083], [3.081, 9.545, 16.539], [0.827, 7.134, 15.82], [1.418, 0.039, 15.714], [4.35, 9.054, 14.961], [4.77, 5.472, 14.347], [7.729, 7.743, 15.619], [3.242, 0.142, 14.024], [2.671, 3.778, 16.73], [8.423, 7.33, 9.855], [9.543, 6.938, 15.13], [9.045, 0.468, 9.585], [10.259, 0.788, 11.962], [0.041, 0.766, 14.574], [6.522, 7.961, 19.702]]}, "structure_after_r2SCAN": {"cell_angstrom": [10.5, 10.5, 29.0], "elements": "Si O O Si O O Si O O O O O O O O O O O Si Si O Si O O O O Si Si O O Si O O Si Si O Si O Si Si O O O O Si Si O O O O O O O Si Si O O O Si Si Si O O Si O O O Si O O O Si O O O O Hf O O O O Hf O O O O Hf O O O O O O Hf O Hf O O Hf O O O O Hf Hf Hf Hf Hf O Hf Hf Hf Hf O Hf Hf Hf O Hf O O O O Hf O Hf O O O O O O O O O O Hf O O Hf O Hf O O O La O La O O O O O O Zr Zr Zr Zr Zr O Zr O O O O O O", "tags": "00100110100011011001000010011011101100100111100001101101110010010111010111121121111211222212122221221222112121112122112211122111221212221122211211111111111111111111111", "positions_angstrom": [[9.808, 4.388, 6.019], [6.827, 3.411, 7.813], [5.81, 5.931, 12.321], [0.954, 9.727, 6.466], [6.502, 7.398, 5.47], [4.924, 6.789, 9.84], [2.947, 4.463, 9.144], [2.878, 5.903, 8.375], [1.448, 0.731, 17.659], [0.759, 0.532, 5.48], [5.803, 4.938, 6.022], [9.678, 7.114, 7.474], [6.634, 3.73, 13.131], [0.999, 10.395, 9.926], [9.866, 4.404, 7.633], [3.002, 8.462, 9.258], [5.866, 9.455, 13.234], [4.779, 7.23, 7.307], [6.358, 0.833, 6.454], [10.365, 1.07, 10.398], [8.28, 4.0, 5.624], [10.03, 7.358, 5.911], [0.396, 3.266, 5.526], [7.738, 0.859, 7.353], [6.308, 4.177, 10.391], [0.888, 8.255, 5.785], [6.811, 3.658, 6.216], [9.39, 6.274, 10.853], [2.915, 10.015, 11.54], [4.859, 0.7, 7.17], [0.071, 3.965, 9.034], [0.558, 9.122, 16.45], [2.873, 4.436, 10.766], [3.263, 0.778, 7.605], [5.832, 3.298, 9.102], [2.563, 2.13, 12.203], [3.914, 7.117, 8.65], [10.159, 9.804, 7.488], [5.984, 0.662, 10.749], [6.037, 6.415, 6.665], [4.265, 3.652, 8.631], [7.001, 1.255, 14.178], [6.098, 1.793, 9.622], [3.721, 4.342, 13.229], [6.779, 4.727, 11.83], [0.844, 1.93, 6.331], [7.196, 6.24, 7.824], [6.655, 10.052, 5.473], [10.175, 5.834, 5.344], [1.14, 4.091, 12.876], [10.26, 5.258, 9.975], [2.39, 1.992, 6.894], [10.174, 7.294, 11.754], [3.481, 0.814, 12.399], [7.415, 8.677, 5.867], [8.225, 5.443, 11.637], [1.612, 3.761, 8.626], [3.276, 0.708, 9.211], [9.21, 0.554, 8.0], [8.287, 7.394, 8.242], [2.594, 3.795, 12.236], [6.299, 2.237, 5.609], [8.869, 8.301, 5.223], [2.579, 9.904, 9.918], [10.222, 1.77, 7.531], [4.939, 1.222, 11.872], [5.558, 9.769, 10.116], [7.497, 2.827, 14.235], [7.6, 8.695, 7.51], [10.326, 2.656, 9.983], [2.43, 9.941, 7.134], [7.181, 10.442, 13.259], [6.726, 5.693, 19.853], [6.261, 9.092, 16.045], [5.51, 6.121, 17.522], [6.695, 9.425, 23.431], [6.39, 4.346, 17.211], [9.979, 8.152, 19.482], [3.196, 9.427, 23.433], [1.766, 8.807, 14.308], [2.212, 2.354, 15.441], [10.181, 9.569, 18.144], [4.514, 3.458, 18.07], [4.941, 7.022, 21.428], [3.173, 6.133, 19.712], [8.353, 5.328, 17.696], [4.939, 3.024, 23.005], [10.193, 6.986, 23.39], [1.443, 9.746, 21.62], [3.193, 4.173, 23.442], [6.854, 6.39, 14.926], [6.69, 1.731, 23.376], [7.338, 3.342, 15.75], [3.193, 0.362, 21.899], [1.435, 1.776, 21.42], [6.695, 0.362, 21.903], [4.939, 1.771, 21.419], [2.493, 5.636, 15.68], [10.194, 0.366, 21.906], [10.195, 9.429, 23.437], [9.909, 2.925, 18.819], [4.944, 9.744, 21.614], [8.443, 1.775, 21.423], [4.945, 8.278, 23.009], [1.266, 2.011, 19.196], [8.407, 1.678, 19.301], [1.44, 3.024, 23.01], [10.26, 4.593, 17.648], [6.688, 4.173, 23.432], [1.32, 6.97, 19.345], [8.384, 6.838, 19.158], [0.345, 2.859, 14.209], [8.446, 8.278, 23.01], [8.452, 8.21, 17.379], [6.691, 5.613, 21.908], [3.192, 5.613, 21.915], [5.099, 6.849, 19.262], [10.255, 0.562, 19.75], [1.444, 8.28, 23.014], [10.191, 1.734, 23.38], [10.209, 5.645, 19.753], [1.746, 3.671, 18.178], [4.165, 7.364, 14.279], [10.193, 5.616, 21.916], [8.446, 7.024, 21.427], [3.275, 10.018, 18.243], [3.184, 1.048, 19.678], [6.684, 0.548, 19.803], [8.444, 4.498, 21.622], [8.447, 9.747, 21.617], [1.803, 8.83, 18.862], [3.193, 6.985, 23.386], [10.521, 3.929, 15.869], [3.189, 1.731, 23.37], [1.442, 4.5, 21.628], [6.696, 6.982, 23.38], [6.626, 9.594, 18.0], [4.912, 4.228, 15.72], [4.938, 4.495, 21.617], [8.441, 3.027, 23.009], [10.19, 4.175, 23.442], [5.147, 1.99, 19.225], [0.732, 6.428, 17.478], [1.439, 7.027, 21.432], [5.096, 0.616, 17.817], [10.579, 9.297, 12.756], [8.429, 0.244, 17.887], [6.247, 7.942, 11.118], [7.34, 0.345, 11.683], [8.988, 2.946, 13.701], [6.946, 2.927, 18.715], [4.653, 8.698, 18.623], [8.306, 9.373, 13.81], [3.345, 9.6, 16.336], [1.184, 7.286, 15.523], [1.768, 0.235, 15.469], [4.589, 9.147, 14.776], [4.975, 5.564, 14.181], [8.015, 7.832, 15.352], [3.467, 0.319, 13.96], [3.018, 3.905, 16.448], [8.457, 7.326, 9.845], [9.872, 7.163, 14.847], [9.063, 0.475, 9.584], [10.271, 0.908, 11.959], [0.241, 0.812, 14.474], [6.87, 8.175, 19.384]]}, "run_times": ["melt and quench of 2 cells with the learned potential PET-MAD, 64 runs (167 atoms): 2,457 to 5,868 s each on 4 vCPUs (AMD EPYC, Intel Xeon).", "r²SCAN relaxation, 128 runs (167 atoms): 83 to 925 s each on 16 vCPUs (AMD EPYC, Intel Xeon).", "HSE06 single point, 4 runs (167 atoms): 431 to 597 s each on 16 vCPUs (AMD EPYC)."]}